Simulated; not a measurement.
{"formula": "Rb2CdUTe4", "space_group": "P2/m", "property": "band gap", "method": {"name": "HSE06, without phonons or spin–orbit coupling", "program": "dft", "known_error": "We have no test on such magnets, and in our tests on four magnetic dioxides of actinides HSE06 missed the measured gap by 0.3 eV on average."}, "notes": ["The least direct gap is taken within one spin.", "HSE06 with spin–orbit coupling isn't set up here for magnets.", "Spin–orbit coupling, which is left out, splits a partly filled f shell, and may change this gap markedly.", "Coordinates of k are in the reciprocal axes of the conventional cell.", "The remaining notes are on the crystal's structure and ground state.", "A partly filled 5f shell has several states in r²SCAN, and a calculation can end in one that is up to 0.1 eV per atom above the lowest, with another gap and another ranking of the magnetic orders. In our tests, r²SCAN's volumes for metals with moments on uranium ran from 4% too small to 7% too large.", "DFT can miss strong correlation in the 5f bands of uranium, so the real states at the Fermi level may be quite different.", "r²SCAN+rVV10 can give a metal moments that are too large, or that the real one lacks, and can choose the wrong order."], "caution": "The crystal's structure or ground state is in some doubt; see the notes after the results.", "structure": {"cell": {"a": 7.786, "b": 4.482, "c": 8.865, "beta": 108.27}, "sites": [["Rb", "1a", 0, 0, 0], ["Rb", "1e", 0.5, 0.5, 0], ["Cd", "1f", 0, 0.5, 0.5], ["U", "1g", 0.5, 0, 0.5], ["Te", "2m", 0.2283, 0, 0.6901], ["Te", "2n", 0.2752, 0.5, 0.2926]], "relaxed_in": "r²SCAN+rVV10", "starting_structure": "a calculated one from the Alexandria database"}, "values": {"band_gap_eV": 1.38, "gap_type": "indirect", "valence_top_at": "zone-boundary point k = (0.5, 0, 0)", "conduction_bottom_at": "zone-boundary point k = (0, 0.5, 0.5)", "least_direct_gap_eV": 1.6, "least_direct_gap_at": "zone-boundary point k = (0.5, 0, 0)", "band_gap_with_spin_orbit_eV": null}, "ground_state": {"method": "r²SCAN+rVV10", "program": "dft", "energy_above_hull_meV_per_atom": 48, "band_gap_eV": 0.0, "band_gap_with_spin_orbit_eV": 0.0, "magnetic_order": "ferromagnetic", "kind_of_order_is_decided_in_this_method": false}, "notes_on_the_results": {"notes": ["Both edges belong to the majority spin.", "The structure was relaxed as a metal's, since r²SCAN+rVV10 leaves it no gap.", "The remaining notes are on the crystal's structure and ground state.", "The ground state's moments on uranium are the spins alone, without the orbital moments that spin–orbit coupling brings. The real moments on uranium, and their order, may be quite different, and in many such metals they vanish.", "The magnetic order is undecided, since the lowest states are too close to rank with confidence."]}, "run_times": {"this_property": ["HSE06 single point with band energies, 2 runs (8 atoms, 50 k-points, bands at 10 k-points, spin-polarised): 19 to 57 min each on 16 vCPUs (Intel Xeon).", "PBEsol+U single point, 2 runs (8 atoms, 12 k-points, spin-polarised): 6 to 33 s each on 4 vCPUs (AMD EPYC).", "PBEsol+U search for the lowest filling of the orbitals (8 atoms, 12 k-points, spin-polarised, light settings): 73 s on 4 vCPUs (AMD EPYC).", "Together these used 20 vCPU-hours."]}}